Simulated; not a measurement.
{"material": "amorphous SiO₂/largely crystalline HfO₂ with an oxide layer of 50% In and 50% Zr", "family": "dipole layers between amorphous silica and largely crystalline hafnia", "design": {"dopant": "Zr", "codopant": "In", "share": 50}, "added_cations_1e14_per_cm2": {"In": 3.63, "Zr": 3.63}, "method": "Learned potentials made this structure. NEP89 quenched the two films, and PET-MAD relaxed them, and then, with every mass set to 25 u, melted the middle of the stack at 5000 K, held it at 3200 K for 4.5 ps, cooled it to 1400 K in 9 ps and then to 100 K, and relaxed it. r²SCAN at 500 eV (PAW, Γ point, dipole correction) then relaxed it for up to 12 steps, towards 0.12 eV/Å. Atoms tagged 0 stayed where the potentials put them, and those tagged 2 moved as one body. The undoped stacks' and crystalline oxides' values were calculated beforehand in the DFT code, with the same PAW files. A threshold shift is the vacuum step of a blank, which is the same stack with a layer of HfO₂, less this stack's.", "check_against_measurements": "This method missed its check: for six elements, differences between mean shifts were 0.32 V off, where 0.25 was allowed and predicting no change gives 0.44. That supports a large change's direction, and not its size. The other quantities are unchecked. No measured shift was compared for In. No measured shift was compared for Zr.", "limits": "There is no silicon channel, gate metal or fixed charge, and the layer was put at the interface by hand. The potentials have no explicit long-range electrostatics. PET-MAD's energies favour large dipoles more than r²SCAN's do, so it probably exaggerates differences between layers. The slab's free faces can set its gap. The melt's height is fixed by an assumed volume for each oxide, which the added thickness mostly repeats.", "note": "This is one small glass. Its step scatters from glass to glass by 0.6 to 1.2 V, depending on the layer, so only the mean of many is a prediction. A state's shares are as the DFT code divides it among the atoms, and another division would give other shares.", "zero_of_the_shifts": "The blank only adds HfO₂ to HfO₂, which should shift nothing, yet its vacuum step lies 0.26 ± 0.05 V from that of the stack with no layer, for an unknown cause. So the zero of these shifts is unsure by about that much, and those from the blank were mostly more negative than the measured ones. This layer's mean shift is negative from the blank and positive from the stack with no layer, so the calculation doesn't show which way it moves a threshold.", "threshold_shift_of_all_cells_V": {"mean": -0.121, "standard_error": 0.066, "cells": 128, "mean_from_the_stack_with_no_layer": 0.144}, "r2SCAN": {"vacuum_step_hafnia_less_silica_eV": -1.688, "slab_gap_eV": 3.289, "highest_filled_state_shares": {"O": 0.95, "Si": 0.03, "Hf": 0.0, "Zr": 0.01, "In": 0.0}, "lowest_empty_state_shares": {"O": 0.54, "Si": 0.04, "Hf": 0.04, "Zr": 0.02, "In": 0.37}, "threshold_shift_V": -0.218, "largest_force_left_eV_per_angstrom": 0.103, "dopants": {"In": {"effective_coordination_number": 5.3, "oxygen_bond_angstrom": 2.156, "share_of_its_oxygens_on_Si": 0.42, "share_of_its_oxygens_on_Hf": 0.63}, "Zr": {"effective_coordination_number": 5.09, "oxygen_bond_angstrom": 2.079, "share_of_its_oxygens_on_Si": 0.48, "share_of_its_oxygens_on_Hf": 0.52}}, "Si_O_Si_bridges": 40, "oxygens_on_one_Si": 16, "O_O_bonds": 0}, "structure_from_the_learned_potentials": {"cell_angstrom": [10.5, 10.5, 29.0], "elements": "O O O O O Si O Si O O O O Si O Si O Si O Si O O O O Si O Si Si Si O Si O O O Si O Si Si O Si Si O O Si O O Si O Si O O O O O O O Si Si O O O O Si O O O O O O Si O O Si O Hf O O O O Hf Hf O O Hf O O Hf O O Hf O Hf O O O O O Hf O Hf O O O O O O O Hf O O O Hf Hf Hf O O Hf O Hf Hf O O O Hf Hf Hf O O O O O O Hf Hf Hf O O Hf O O O O O O Hf O O O O O Zr In O In O In Zr Zr O O Zr O In O O O O", "tags": "0001011101010110011000000001011011100000001011011100110001011111101111011222212112112211212122221211222212212112211212122211112221121112111112121111111111111111111111", "positions_angstrom": [[1.98, 3.914, 7.851], [7.871, 2.614, 7.968], [5.545, 5.747, 6.473], [4.67, 7.947, 10.17], [4.013, 0.08, 5.892], [1.892, 6.344, 15.162], [3.248, 4.975, 10.194], [0.812, 3.264, 12.836], [9.98, 6.447, 5.091], [5.385, 2.235, 16.392], [4.756, 4.007, 8.24], [4.269, 1.142, 12.762], [0.583, 4.335, 8.58], [7.052, 9.182, 9.912], [3.905, 7.582, 11.606], [0.914, 9.46, 8.83], [7.845, 2.907, 6.354], [2.284, 2.602, 12.903], [2.021, 0.079, 9.49], [8.814, 4.104, 5.832], [8.344, 1.584, 5.518], [6.611, 7.559, 8.15], [1.002, 4.284, 5.437], [5.262, 9.753, 6.508], [1.362, 9.98, 6.316], [8.335, 0.04, 6.04], [10.143, 5.045, 5.931], [9.915, 0.972, 11.123], [5.351, 8.254, 5.885], [7.386, 5.167, 11.006], [1.935, 7.137, 16.611], [2.798, 0.661, 8.144], [7.113, 2.018, 18.17], [4.287, 10.276, 11.889], [3.34, 6.858, 14.584], [9.176, 7.733, 5.729], [5.084, 4.227, 6.671], [10.095, 8.07, 7.026], [2.203, 3.553, 6.262], [0.196, 9.522, 7.381], [6.27, 3.27, 6.103], [4.989, 9.603, 8.096], [3.897, 2.705, 12.503], [9.394, 0.018, 7.295], [8.701, 1.62, 10.241], [4.627, 4.21, 9.871], [2.123, 1.965, 5.958], [1.915, 5.494, 10.932], [9.226, 10.124, 11.748], [7.283, 4.108, 12.246], [6.756, 10.362, 6.38], [8.835, 9.25, 5.111], [2.398, 6.961, 11.404], [5.876, 9.853, 12.035], [10.26, 2.956, 8.753], [2.582, 0.539, 6.545], [6.294, 7.138, 6.602], [3.332, 10.456, 10.51], [7.734, 7.048, 5.921], [5.924, 5.082, 10.273], [8.394, 4.363, 9.957], [6.807, 2.935, 16.784], [10.247, 2.223, 12.16], [0.518, 6.755, 14.389], [0.889, 0.839, 10.407], [10.331, 5.324, 7.533], [4.41, 2.959, 10.947], [0.77, 5.333, 9.822], [8.729, 2.918, 9.286], [1.192, 4.704, 12.171], [3.7, 4.014, 5.854], [5.779, 8.579, 9.12], [5.279, 9.786, 16.179], [1.867, 7.33, 22.382], [5.365, 0.647, 23.909], [0.117, 0.96, 22.083], [5.364, 3.454, 23.847], [6.859, 4.357, 17.602], [8.868, 2.08, 22.376], [5.131, 0.569, 17.759], [1.83, 2.181, 16.531], [1.865, 0.647, 23.904], [3.67, 3.559, 19.773], [10.359, 3.574, 14.174], [5.368, 8.707, 23.855], [5.368, 7.331, 22.386], [1.911, 4.791, 20.105], [0.07, 10.292, 18.188], [3.618, 9.996, 23.481], [1.988, 7.548, 20.225], [0.119, 9.998, 23.479], [8.811, 10.017, 20.074], [3.616, 0.962, 22.089], [8.867, 5.895, 23.907], [5.362, 5.894, 23.909], [7.121, 8.739, 21.904], [1.782, 1.032, 18.392], [0.117, 6.214, 22.087], [7.004, 8.591, 16.22], [5.383, 7.695, 20.351], [1.865, 5.894, 23.902], [3.616, 6.214, 22.087], [1.863, 3.454, 23.842], [7.116, 6.215, 22.094], [3.416, 4.747, 18.044], [3.61, 3.484, 21.892], [0.114, 4.743, 23.471], [5.362, 10.054, 19.478], [0.116, 8.734, 21.901], [7.395, 9.919, 17.819], [0.103, 3.692, 19.761], [3.613, 4.744, 23.473], [5.366, 2.08, 22.38], [8.81, 2.279, 20.227], [1.928, 10.052, 19.917], [7.118, 9.997, 23.485], [5.394, 4.857, 19.636], [1.866, 2.079, 22.373], [7.092, 8.644, 19.737], [1.87, 8.705, 23.85], [8.865, 3.456, 23.845], [0.112, 3.485, 21.888], [1.964, 6.237, 18.629], [5.308, 5.832, 17.76], [0.146, 8.924, 19.797], [8.801, 7.521, 20.162], [7.115, 3.488, 21.894], [7.117, 0.965, 22.095], [8.868, 8.706, 23.859], [1.944, 4.74, 15.452], [3.865, 7.358, 18.293], [7.115, 4.745, 23.478], [7.02, 3.581, 19.767], [3.681, 8.863, 19.771], [5.402, 2.411, 20.31], [8.872, 0.648, 23.906], [9.087, 6.259, 18.123], [1.754, 2.273, 20.078], [8.76, 4.773, 19.555], [5.58, 7.179, 15.994], [0.41, 4.934, 18.119], [3.625, 8.738, 21.899], [3.707, 1.983, 18.393], [8.868, 7.333, 22.387], [9.301, 5.265, 16.257], [7.352, 5.62, 14.417], [4.925, 6.647, 12.446], [3.267, 10.018, 17.741], [4.896, 4.834, 16.001], [8.859, 0.849, 18.649], [3.696, 8.334, 16.284], [6.986, 7.164, 18.2], [0.271, 3.663, 16.317], [3.588, 8.93, 12.486], [3.476, 3.373, 16.216], [9.057, 6.778, 14.843], [5.258, 5.696, 14.164], [10.35, 2.348, 18.167], [7.94, 2.698, 15.675], [7.579, 8.873, 11.745], [7.786, 6.718, 11.424], [8.253, 3.721, 13.929], [8.85, 7.729, 16.57], [0.192, 7.394, 18.504], [7.767, 8.4, 14.325], [4.51, 3.813, 13.54]]}, "structure_after_r2SCAN": {"cell_angstrom": [10.5, 10.5, 29.0], "elements": "O O O O O Si O Si O O O O Si O Si O Si O Si O O O O Si O Si Si Si O Si O O O Si O Si Si O Si Si O O Si O O Si O Si O O O O O O O Si Si O O O O Si O O O O O O Si O O Si O Hf O O O O Hf Hf O O Hf O O Hf O O Hf O Hf O O O O O Hf O Hf O O O O O O O Hf O O O Hf Hf Hf O O Hf O Hf Hf O O O Hf Hf Hf O O O O O O Hf Hf Hf O O Hf O O O O O O Hf O O O O O Zr In O In O In Zr Zr O O Zr O In O O O O", "tags": "0001011101010110011000000001011011100000001011011100110001011111101111011222212112112211212122221211222212212112211212122211112221121112111112121111111111111111111111", "positions_angstrom": [[1.98, 3.914, 7.851], [7.871, 2.614, 7.968], [5.545, 5.747, 6.473], [4.685, 7.98, 10.123], [4.013, 0.08, 5.892], [2.161, 6.281, 14.851], [3.297, 4.964, 10.17], [0.896, 3.206, 12.663], [9.98, 6.447, 5.091], [5.653, 2.171, 16.066], [4.756, 4.007, 8.24], [4.349, 1.077, 12.703], [0.583, 4.335, 8.58], [7.108, 9.192, 9.874], [3.976, 7.552, 11.554], [0.914, 9.46, 8.83], [7.845, 2.907, 6.354], [2.307, 2.444, 12.659], [2.046, 0.052, 9.48], [8.814, 4.104, 5.832], [8.344, 1.584, 5.518], [6.611, 7.559, 8.15], [1.002, 4.284, 5.437], [5.262, 9.753, 6.508], [1.362, 9.98, 6.316], [8.335, 0.04, 6.04], [10.143, 5.045, 5.931], [9.944, 0.938, 11.044], [5.351, 8.254, 5.885], [7.349, 5.186, 10.964], [2.175, 7.08, 16.288], [2.798, 0.661, 8.144], [7.38, 1.968, 17.838], [4.362, 10.208, 11.842], [3.628, 6.75, 14.319], [9.176, 7.733, 5.729], [5.084, 4.227, 6.671], [10.095, 8.07, 7.026], [2.203, 3.553, 6.262], [0.196, 9.522, 7.381], [6.27, 3.27, 6.103], [4.989, 9.603, 8.096], [3.936, 2.605, 12.379], [9.394, 0.018, 7.295], [8.701, 1.509, 10.159], [4.664, 4.206, 9.835], [2.123, 1.965, 5.958], [1.969, 5.509, 10.87], [9.329, 10.094, 11.716], [7.007, 4.277, 12.32], [6.756, 10.362, 6.38], [8.835, 9.25, 5.111], [2.457, 6.965, 11.352], [5.949, 9.808, 11.984], [10.26, 2.956, 8.753], [2.582, 0.539, 6.545], [6.294, 7.138, 6.602], [3.341, 10.397, 10.508], [7.734, 7.048, 5.921], [5.96, 5.111, 10.14], [8.4, 4.225, 10.117], [7.062, 2.891, 16.469], [10.207, 2.275, 12.011], [0.837, 6.729, 14.025], [0.935, 0.858, 10.376], [10.331, 5.324, 7.533], [4.502, 2.926, 10.869], [0.789, 5.362, 9.796], [8.733, 2.86, 9.287], [1.306, 4.656, 12.081], [3.7, 4.014, 5.854], [5.819, 8.604, 9.105], [5.565, 9.716, 15.83], [2.166, 7.258, 22.005], [5.664, 0.575, 23.533], [0.416, 0.888, 21.707], [5.663, 3.382, 23.471], [7.17, 4.311, 17.281], [9.167, 2.008, 22.0], [5.428, 0.513, 17.407], [2.175, 2.139, 16.197], [2.164, 0.575, 23.528], [3.972, 3.494, 19.389], [10.511, 3.532, 14.013], [5.668, 8.635, 23.479], [5.667, 7.259, 22.01], [2.224, 4.723, 19.756], [0.371, 10.261, 17.836], [3.917, 9.924, 23.104], [2.314, 7.483, 19.862], [0.418, 9.926, 23.103], [9.108, 9.967, 19.699], [3.916, 0.89, 21.713], [9.166, 5.823, 23.53], [5.661, 5.822, 23.533], [7.42, 8.667, 21.528], [2.103, 0.976, 17.994], [0.416, 6.142, 21.711], [7.268, 8.527, 15.903], [5.684, 7.622, 19.972], [2.164, 5.822, 23.526], [3.916, 6.142, 21.71], [2.162, 3.382, 23.466], [7.415, 6.143, 21.718], [3.729, 4.692, 17.67], [3.909, 3.412, 21.516], [0.413, 4.671, 23.095], [5.65, 9.988, 19.125], [0.416, 8.662, 21.525], [7.655, 9.903, 17.459], [0.396, 3.631, 19.408], [3.912, 4.672, 23.097], [5.665, 2.008, 22.004], [9.12, 2.215, 19.857], [2.241, 9.992, 19.55], [7.417, 9.925, 23.109], [5.691, 4.801, 19.28], [2.165, 2.007, 21.997], [7.369, 8.607, 19.374], [2.169, 8.633, 23.474], [9.164, 3.384, 23.469], [0.411, 3.413, 21.512], [2.274, 6.168, 18.276], [5.596, 5.768, 17.416], [0.457, 8.903, 19.43], [9.07, 7.466, 19.782], [7.414, 3.416, 21.518], [7.416, 0.893, 21.719], [9.168, 8.634, 23.482], [2.174, 4.681, 15.14], [4.17, 7.314, 17.903], [7.414, 4.673, 23.102], [7.319, 3.53, 19.411], [3.975, 8.799, 19.4], [5.714, 2.357, 19.947], [9.171, 0.576, 23.53], [9.373, 6.255, 17.828], [2.011, 2.204, 19.688], [9.057, 4.73, 19.227], [5.873, 7.103, 15.605], [0.702, 4.899, 17.81], [3.924, 8.666, 21.523], [4.012, 1.863, 18.114], [9.167, 7.261, 22.01], [9.635, 5.312, 15.978], [7.742, 5.653, 14.227], [5.073, 6.59, 12.25], [3.554, 9.959, 17.355], [5.282, 4.735, 15.668], [9.146, 0.799, 18.272], [3.96, 8.279, 15.89], [7.261, 7.153, 17.809], [0.552, 3.623, 16.063], [3.686, 8.873, 12.485], [3.778, 3.313, 15.614], [9.416, 6.8, 14.576], [5.646, 5.616, 13.879], [10.605, 2.322, 17.769], [8.189, 2.631, 15.366], [7.684, 8.843, 11.708], [7.855, 6.692, 11.334], [8.446, 3.716, 13.672], [9.168, 7.784, 16.264], [0.499, 7.353, 18.188], [8.013, 8.386, 13.993], [4.467, 3.676, 13.487]]}, "run_times": ["melt and quench of 2 cells with the learned potential PET-MAD, 64 runs (166 atoms): 2,356 to 4,833 s each on 4 vCPUs (AMD EPYC, Intel Xeon).", "r²SCAN relaxation, 128 runs (166 atoms): 92 to 1,070 s each on 16 vCPUs (AMD EPYC, Intel Xeon).", "HSE06 single point, 4 runs (166 atoms): 469 to 972 s each on 16 vCPUs (AMD EPYC, Intel Xeon)."]}